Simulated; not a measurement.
{"formula": "C8H8N2O", "space_group": "P-1", "property": "Bader charges", "method": {"name": "r²SCAN+rVV10, with Bader's analysis of the density", "program": "our DFT code", "known_error": "In our tests on over 100 crystals, our DFT code's and VASP's mean charges of an element differed by 0.01 e in the median, and by about 0.3 e at most, in perchlorates, where our DFT code's match a calculation with all the electrons."}, "notes": ["Sites are numbered by element in the order of the structure's list, and are given only where an element's atoms differ by 0.05 e or more.", "A Bader charge is not an oxidation state: in a salt it's usually smaller, and in an alloy it also counts how the atoms share the space.", "Our own script averages the atoms' charges, and gives any maximum of the density on a bond between two like atoms of a non-metal or metalloid to those atoms.", "The remaining notes are on the crystal's structure and ground state.", "In a crystal of molecules, the gap in r²SCAN+rVV10 was typically 35 to 45% narrower than by G₀W₀ in our tests."], "values": {"mean_charges_e": {"C": 0.36, "H": 0.13, "O": -1.26, "N": -1.33}, "charges_of_unlike_sites_e": {"C1": -0.03, "C2": 0.03, "C3": -0.03, "C4": 0.47, "C5": 0.0, "C6": 0.1, "C7": 1.43, "C8": 0.92, "H1": 0.06, "H2": 0.07, "H3": 0.11, "H4": 0.08, "H5": 0.07, "H6": 0.03, "H7": 0.07, "H8": 0.53, "N1": -1.36, "N2": -1.29}, "mean_basin_volumes_Å3": {"C": 8.9, "H": 5.6, "O": 17.4, "N": 17.0}}, "structure": {"cell": {"a": 3.798, "b": 7.207, "c": 12.555, "alpha": 77.67, "beta": 89.58, "gamma": 90.12}, "sites": [["C", "2i", 0.0142, 0.1612, 0.3776], ["C", "2i", 0.0226, 0.4419, 0.2179], ["C", "2i", 0.0323, 0.7211, 0.0592], ["C", "2i", 0.0705, 0.6404, 0.6764], ["C", "2i", 0.0655, 0.369, 0.8262], ["C", "2i", 0.2487, 0.2664, 0.7609], ["C", "2i", 0.3509, 0.351, 0.6509], ["C", "2i", 0.3534, 0.0774, 0.8031], ["H", "2i", 0.1688, 0.856, 0.0551], ["H", "2i", 0.1521, 0.1592, 0.4539], ["H", "2i", 0.1662, 0.3579, 0.1704], ["H", "2i", 0.1751, 0.0936, 0.3249], ["H", "2i", 0.2014, 0.2453, 0.9917], ["H", "2i", 0.2007, 0.6289, 0.0229], ["H", "2i", 0.2273, 0.9221, 0.602], ["H", "2i", 0.3256, 0.6038, 0.5368], ["O", "2i", 0.4777, 0.7301, 0.411], ["N", "2i", 0.2475, 0.5372, 0.6154], ["N", "2i", 0.4448, 0.9239, 0.84]], "relaxed_in": "r²SCAN+rVV10", "starting_structure": "a measured one from the Crystallography Open Database"}, "ground_state": {"method": "r²SCAN+rVV10", "program": "our DFT code", "energy_above_hull_meV_per_atom": 171, "magnetic_order": "none"}, "notes_on_the_results": {"notes": ["The remaining notes are on the crystal's structure and ground state.", "Its volume ends 9% smaller than in the measured structure from which it began. The calculation leaves out thermal and zero-point expansion."]}, "run_times": {"this_property": ["Our DFT code, r²SCAN+rVV10 single point with Bader charges (38 atoms, 140 k-points): 25 s on 16 vCPUs (AMD EPYC)."]}}